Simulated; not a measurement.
{"formula": "Sb2S3", "space_group": "C2/m", "property": "surface energy and band edges", "of": {"face": "(1 0 0)", "termination": "S, with SbS at 0.78 Å beneath it as cut"}, "method": {"name": "r²SCAN+rVV10 on a slab, with HSE06 for the band edges that are marked so", "program": "dft", "known_error": "In our tests on ten faces, ionisation energies were on average 0.4 eV off in HSE06 and 0.8 in r²SCAN, and up to 1.1 and 1.7 too low (MgO), and seven faces' affinities 0.3 and 0.4 eV off on average, and up to 0.9 and 1.2; the surface energy is untested."}, "notes": ["Layers, chains or molecules can stay where the learned potential left them, with forces under the limit, so the outer atoms' moves are unsure.", "The cut breaks no bond between nearest neighbours.", "The slab is bare and stoichiometric. A learned potential (PET-OMat) chose its cut and starting positions, from which r²SCAN+rVV10 relaxed it, with its middle held. A reconstruction may have been missed.", "The values leave out spin–orbit coupling.", "The remaining notes are on the crystal's structure and ground state.", "The gap in r²SCAN+rVV10 is typically 20 to 30% too narrow, by our tests."], "caution": "The crystal's structure or ground state is in some doubt; see the notes after the results.", "values": {"surface_energy_J_per_m2": 0.13, "ionisation_energy_eV": 5.5, "electron_affinity_eV": 4.27, "ionisation_energy_hse06_eV": 5.71, "electron_affinity_hse06_eV": 4.1, "gap_at_face_eV": 1.23, "tensile_surface_stress_averaged_over_directions_N_per_m": 0.0, "outer_atoms_move_out_from_slab_middle_A": {"S": -0.07}}, "structure": {"cell": {"a": 13.762, "b": 3.805, "c": 11.176, "beta": 80.95}, "sites": [["Sb", "4i", 0.1284, 0, 0.4894], ["Sb", "4i", 0.2847, 0, 0.8319], ["S", "4i", 0.1342, 0, 1.0729], ["S", "4i", 0.2925, 0, 0.3682], ["S", "4i", 0.4263, 0, 0.6556]], "relaxed_in": "r²SCAN+rVV10", "starting_structure": "a guess, made by putting other elements into a known structure and scaling its cell", "slab": {"atoms": 30, "thickness_A": 20.4, "surface_cell": {"a": 3.81, "b": 11.18, "gamma": 90.0}}}, "ground_state": {"method": "r²SCAN+rVV10", "program": "dft", "energy_above_hull_meV_per_atom": 50, "magnetic_order": "none"}, "notes_on_the_results": {"notes": ["The remaining notes are on the crystal's structure and ground state.", "The crystal's relaxation moved far from the starting structure.", "Started from a learned potential's guess instead, DFT relaxes the crystal into another form, with space group C2/m and 26.08 Å³ per atom, which is 12 meV per atom lower.", "The crystal lies 50 meV per atom above another structure of this formula, one from the Materials Project in space group Pnma."]}, "run_times": {"this_property": ["The learned potential PET-OMat, first guess at the structure, which DFT may not use (10 atoms): 11 s on 4 vCPUs (AMD EPYC).", "The learned potential PET-OMat, screening and relaxations of candidate slabs, 3 runs (at most 128 atoms): from 44 s (1 face) to 4.2 min (14 faces) on 16 vCPUs (AMD EPYC), summing to 5.8 min.", "r²SCAN+rVV10 relaxation in a fixed cell, 6 runs (cell with vacuum): from 17 s (20 atoms, 10 k-points, 8 steps) to 36 s (40 atoms, 10 k-points, 7 steps) on 16 vCPUs (AMD EPYC), summing to 2.6 min.", "r²SCAN+rVV10 single point, 6 runs: from 10 s (10 atoms, 54 k-points) to 20 s (20 atoms, 12 k-points, cell with vacuum) on 4 vCPUs (AMD EPYC), summing to 84 s.", "r²SCAN+rVV10 single point, 6 runs (cell with vacuum): from 7 s (20 atoms, 18 k-points) to 30 s (40 atoms, 12 k-points) on 16 vCPUs (AMD EPYC), summing to 90 s.", "r²SCAN+rVV10 single point with band energies, 3 runs (cell with vacuum): from 33 s (30 atoms, 12 k-points, bands at 21 k-points) to 44 s (40 atoms, 12 k-points, bands at 26 k-points) on 16 vCPUs (AMD EPYC), summing to 1.9 min.", "r²SCAN+rVV10 single point with band energies, 2 runs (10 atoms, bands at 1 k-point): 8 s (36 k-points) and 9 s (60 k-points) on 4 vCPUs (AMD EPYC).", "HSE06 single point with band energies (10 atoms, 60 k-points, bands at 3 k-points): 21 s on 16 vCPUs (AMD EPYC).", "HSE06 single point, 3 runs (cell with vacuum): from 16 s (20 atoms, 8 k-points) to 42 s (30 atoms, 4 k-points) on 16 vCPUs (AMD EPYC), summing to 95 s.", "Together these used 3.8 vCPU-hours.", "These runs were for 3 cuts of its faces together."]}}